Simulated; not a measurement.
{"formula": "Ti2Ni21B6", "space_group": "Fm-3m", "property": "Bader charges", "method": {"name": "r²SCAN, with Bader's analysis of the density", "program": "our DFT code", "known_error": "In our tests on over 100 crystals, our DFT code's and VASP's mean charges of an element differed by 0.01 e in the median, and by about 0.3 e at most, in perchlorates, where our DFT code's match a calculation with all the electrons."}, "notes": ["Sites are numbered by element in the order of the structure's list, and are given only where an element's atoms differ by 0.05 e or more.", "A Bader charge is not an oxidation state: in a salt it's usually smaller, and in an alloy it also counts how the atoms share the space.", "Our own script averages the atoms' charges, and gives any maximum of the density on a bond between two like atoms of a non-metal or metalloid to those atoms.", "Electrons between the atoms, as in an electride, count as an atom's unless the density has a maximum there."], "caution": "The crystal's structure or ground state is in some doubt; see the notes after the results.", "structure": {"cell": {"a": 10.386}, "sites": [["Ti", "8c", 0.25, 0.25, 0.25], ["Ni", "4a", 0, 0, 0], ["Ni", "32f", 0.3829, 0.3829, 0.3829], ["Ni", "48h", 0, 0.1698, 0.1698], ["B", "24e", 0.2696, 0, 0]], "relaxed_in": "r²SCAN", "starting_structure": "a calculated one from the Materials Project"}, "values": {"mean_charges_e": {"Ti": 1.53, "Ni": -0.06, "B": -0.28}, "charges_of_unlike_sites_e": {"Ni1": 0.17, "Ni2": -0.07, "Ni3": -0.08}, "mean_basin_volumes_Å3": {"Ti": 9.3, "Ni": 10.4, "B": 7.1}}, "ground_state": {"method": "r²SCAN", "program": "our DFT code", "energy_above_hull_meV_per_atom": 0, "magnetic_order": "ferromagnetic", "kind_of_order_is_decided_in_this_method": false}, "notes_on_the_results": {"notes": ["The remaining notes are on the crystal's structure and ground state.", "The magnetic order is undecided, since the lowest states are too close to rank with confidence. DFT often gives a metal weak moments that the real one lacks, so this one's may not be real."]}, "run_times": {"this_property": ["Our DFT code, r²SCAN single point with Bader charges (29 atoms, 7×7×7 k-mesh, spin-polarised): 97 s on 16 vCPUs (AMD EPYC)."]}}